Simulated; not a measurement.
{"formula": "Nb2RhZn", "space_group": "Pmmm", "property": "optical response and colour of a metal", "method": {"name": "r²SCAN", "program": "dft", "known_error": "In our tests on 21 metals, its reflectance near 633 nm missed the measured one by 4 percentage points in the median, but by 19 to 28 in copper, TiN and AuAl₂, and in an earlier test by 38 in VN."}, "notes": ["The spectrum is that of independent particles, without local fields or spin–orbit coupling. The free electrons' damping isn't calculated, but taken as 0.1 eV. The transitions between bands are smeared by 0.1 eV, and their lifetimes, which would smooth peaks and dips, are left out.", "A reflectance is a flat surface's at normal incidence, and the colour is that of its mirror reflection in daylight. They and ε are means over polarisations. The film is free-standing and has that mean ε, and the sunlight is AM1.5G. The sphere is far smaller than the wavelength, and a value for a range is a mean over photon energy.", "The lowest plasmon is taken as the first energy at which ε₁ rises through zero with an ε₂ under 2, or under 5 if that zero is sharp. The strongest peak of energy loss can lie far higher. Over 8 eV ε₁ often grazes zero, so the plasmon can be many eV wide, and another zero could have counted. Its energy hasn't been tested against measurement."], "structure": {"cell": {"a": 2.832, "b": 4.034, "c": 5.485}, "sites": [["Nb", "2q", 0, 0, 0.2449], ["Rh", "1f", 0.5, 0.5, 0], ["Zn", "1h", 0.5, 0.5, 0.5]], "relaxed_in": "r²SCAN", "starting_structure": "a calculated one from the Alexandria database"}, "values": {"unscreened_plasma_energy_of_free_electrons_eV": 6.02, "least_unscreened_plasma_energy_over_polarisations_eV": 5.96, "polarisation_of_plasmon_and_onset": "none, as they are those of the mean ε", "lowest_plasmon_eV": 14.82, "interband_onset_eV": null, "reflectance_percent": {"450 nm": 53, "550 nm": 58, "633 nm": 62, "650 nm": 62}, "permittivity_at_633_nm": {"ε1": -5.5, "ε2": 26}, "interband_ε2": {"0.5 eV": 63, "0.75 eV": 51, "1 eV": 33, "1.25 eV": 29, "1.5 eV": 31, "2 eV": 25, "3 eV": 20, "5 eV": 10}, "plasmonic_quality_−ε1/ε2_at_633_nm": 0.21, "colour_CIELAB": {"L*": 81, "a*": 3, "b*": 5, "C*": 5}, "sunlight_absorbed_by_an_opaque_piece_percent": 36, "daylight_through_a_10_nm_film_percent": 20, "width_of_hyperbolic_range_eV": 0.0, "absorption_of_a_small_sphere_in_water_um2_per_um3": {"400 to 700 nm": 13, "700 to 1350 nm": 4.4}, "mean_interband_ε2_from_800_to_2500_nm": 39}, "ground_state": {"method": "r²SCAN", "program": "dft", "energy_above_hull_meV_per_atom": 67, "magnetic_order": "none"}, "notes_on_the_results": {"notes": ["The free electrons' plasma energy is 6.02 eV (6.0 along a, 6.0 along b and 6.1 along c). The mean ε₁ first rises through zero at 2.52 eV, but with an ε₂ of 18 that is too damped to count as a plasmon. The lowest zero that is sharp, or has little loss, is the plasmon at 14.82 eV.", "The mean ε₂ of the transitions between bands is already over 1 at 0.3 eV, the lowest energy that is looked at, so no onset is given. A clear window, in which it stays under 1 just above the plasmon, is looked for only where the plasmon lies under 5 eV.", "At 633 nm, depending on the polarisation, it reflects 64% along a, 60% along b and 62% along c, a contrast of 4 points.", "The absorption of a small sphere of it in water has no strong, clear peak between 0.5 and 5 eV, but rises to 48 μm² per μm³ by 5 eV. The sphere's plasmon needs ε₁ near −3.5 and a small ε₂.", "From 2.43 eV to 3.96 eV, ε₁ is negative for one polarisation and positive for another, and that is the widest of several such stretches. But to count as hyperbolic it has to be larger in size than ε₂ in both, and no such range is 0.05 eV wide. Within that stretch it comes nearest at 2.57 eV, where ε is 1.2 + 21i along a, −2.3 + 15i along b and 3.0 + 19i along c."]}, "run_times": {"this_property": ["r²SCAN single point with independent-particle optics (4 atoms, 924 k-points, 462-point k-mesh for the optics, 64 bands, k·p interpolation between the k-points): 45 s on 4 vCPUs (AMD EPYC)."]}}